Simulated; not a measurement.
{"formula": "Mg6AgAu3", "space_group": "P2_1/m", "property": "electric field gradients and quadrupole couplings", "method": {"name": "r²SCAN", "program": "dft", "known_error": "These runs use's own PAW data, which differ from the ground state's."}, "notes": ["The gradients are for atoms at rest. Vzz is the tensor's principal value of largest size. A coupling is the size of eQVzz/h, for the isotope's tabulated quadrupole moment Q (Stone, IAEA, INDC(NDS)-0833, 2021). A site's number counts its element's sites in the structure's order.", "Spin–orbit coupling is left out, which can move the gradients at and beside Au. In our tests it moved some heavy elements' by next to nothing, and Bi's in Bi₂Se₃ by over half."], "caution": "Some of these results are doubtful; see the notes after them.", "structure": {"cell": {"a": 8.07, "b": 4.716, "c": 10.084, "beta": 107.66}, "sites": [["Mg", "2e", 0.0361, 0.25, 0.4141], ["Mg", "2e", 0.2431, 0.25, 0.9952], ["Mg", "2e", 0.3528, 0.25, 0.3135], ["Mg", "2e", 0.4159, 0.25, 0.6141], ["Mg", "2e", 0.6682, 0.25, 0.203], ["Mg", "2e", 0.8538, 0.25, 0.8209], ["Ag", "2e", 0.5473, 0.25, 0.9043], ["Au", "2e", 0.1291, 0.25, 0.7074], ["Au", "2e", 0.7205, 0.25, 0.5249], ["Au", "2e", 0.9716, 0.25, 0.1204]], "relaxed_in": "r²SCAN", "starting_structure": "a calculated one from the Alexandria database"}, "values": {"sites": {"Mg1": {"Vzz_1e21_V_per_m2": 0.77, "asymmetry": 0.37, "isotope": "25Mg", "quadrupole_coupling_size_MHz": 3.68, "highest_NQR_line_MHz": 1.08}, "Mg2": {"Vzz_1e21_V_per_m2": -0.3, "asymmetry": 0.4, "isotope": "25Mg", "quadrupole_coupling_size_MHz": 1.44, "highest_NQR_line_MHz": 0.42}, "Mg3": {"Vzz_1e21_V_per_m2": -0.14, "asymmetry": 0.33, "isotope": "25Mg", "quadrupole_coupling_size_MHz": 0.68, "highest_NQR_line_MHz": 0.2}, "Mg4": {"Vzz_1e21_V_per_m2": -0.08, "asymmetry": 0.05, "isotope": "25Mg", "quadrupole_coupling_size_MHz": 0.403, "highest_NQR_line_MHz": 0.121}, "Mg5": {"Vzz_1e21_V_per_m2": 0.44, "asymmetry": 0.15, "isotope": "25Mg", "quadrupole_coupling_size_MHz": 2.1, "highest_NQR_line_MHz": 0.627}, "Mg6": {"Vzz_1e21_V_per_m2": -0.25, "asymmetry": 0.62, "isotope": "25Mg", "quadrupole_coupling_size_MHz": 1.2, "highest_NQR_line_MHz": 0.339}, "Ag": {"Vzz_1e21_V_per_m2": 1.46, "asymmetry": 0.7}, "Au1": {"Vzz_1e21_V_per_m2": 4.09, "asymmetry": 0.18, "Vzz_axis": "towards a neighbouring Mg", "isotope": "197Au", "quadrupole_coupling_size_MHz": 54.1, "highest_NQR_line_MHz": 27.2}, "Au2": {"Vzz_1e21_V_per_m2": 4.19, "asymmetry": 0.75, "Vzz_axis": "at 86° to its shortest bond (to Mg)", "isotope": "197Au", "quadrupole_coupling_size_MHz": 55.5, "highest_NQR_line_MHz": 30.2}, "Au3": {"Vzz_1e21_V_per_m2": -6.23, "asymmetry": 0.36, "Vzz_axis": "at 64° to its shortest bond (to Mg)", "isotope": "197Au", "quadrupole_coupling_size_MHz": 82.4, "highest_NQR_line_MHz": 42.1}}}, "ground_state": {"method": "r²SCAN", "program": "dft", "energy_above_hull_meV_per_atom": 44, "magnetic_order": "none"}, "notes_on_the_results": {"notes": ["At Au1, a coarser mesh of k-points changes the gradient by 12%.", "At Au2, a coarser mesh of k-points changes the gradient by 12%.", "At Au3, a coarser mesh of k-points changes the gradient by 10%.", "By Löwdin's projections in the DFT code, Au1's d orbitals hold 9.84 electrons, and dxy + dx²−y² − (dxz + dyz)/2 − dz² is 0.00, with z along the axis of Vzz; Au2's d orbitals hold 9.82 electrons, and dxy + dx²−y² − (dxz + dyz)/2 − dz² is −0.01, with z along the axis of Vzz; Au3's d orbitals hold 9.83 electrons, and dxy + dx²−y² − (dxz + dyz)/2 − dz² is +0.01, with z along the axis of Vzz. These counts move charge from anions to cations, so they compare only between sites with like neighbours, and to about 0.03 electron. A positive imbalance makes Vzz more positive, but uneven p orbitals, which aren't counted, often outweigh it.", "The gradient at Au1, Au2 and Au3 is less sure than the known error says. Those of linear gold(I) were 11 to 38% too small, and those of square-planar gold(III) up to 1.9 mm/s off, most of all where the measured one is near zero.", "At Mg1, Mg2, Mg3, Mg4, Mg5, Mg6 and Ag, a coarser mesh of k-points may change the gradient by up to a quarter, or by 0.04 × 10²¹ V/m² where it is small."]}, "run_times": {"this_property": ["r²SCAN single point with electric field gradients (20 atoms, 540 k-points): 34 s on 16 vCPUs (Intel Xeon).", "r²SCAN single point with electric field gradients on a coarser k-mesh as a check (20 atoms, 270 k-points): 86 s on 4 vCPUs (Intel Xeon).", "r²SCAN single point (20 atoms, 240 k-points): 25 s on 16 vCPUs (AMD EPYC).", "Together these used 21 vCPU-minutes."]}}